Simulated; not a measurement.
{"formula": "Li", "space_group": "Im-3m", "property": "sound speeds, the Debye temperature, and rough estimates of the thermal conductivity", "method": {"name": "Christoffel's equation for sound, starting from the crystal as relaxed in optB88-vdW", "program": "VASP 6.6.1", "run_in": "optB88-vdW", "by_quantity": ["Debye temperature, longitudinal speed of sound, transverse speed of sound: optB88-vdW, from the elastic constants"], "in_general": "The elastic constants, from strained cells in the ground state's own method, give the speeds and the Debye temperature. Cahill's model gives the conductivity of a glass, and Slack's formula a rough one for the crystal, with no scattering calculated and the anharmonicity guessed from Poisson's ratio. In our test on 51 measured crystals, with r²SCAN's elastic constants, Slack's was typically off by a factor of 2.6, either way. The ground state's own program gives the stresses. Our own scripts fit the elastic constants to them, and apply the published formulas."}, "structure": {"cell": {"a": 3.424}, "sites": [["Li", "2a", 0, 0, 0]], "relaxed_in": "optB88-vdW", "starting_structure": "a measured one from the Crystallography Open Database"}, "values": {"longitudinal_sound_speed_of_a_polycrystal_in_km/s": 5.88, "shear_sound_speed_of_a_polycrystal_in_km/s": 2.79, "Debye_mean_of_the_sound_speeds_in_km/s": 2.75, "highest_sound_speed_in_any_direction_in_km/s": 7.12, "lowest_sound_speed_in_any_direction_in_km/s": 1.16, "acoustic_impedance_of_a_polycrystal_in_MRayl": 3.4, "Debye_temperature_from_the_elastic_constants_in_K": 301, "least_lattice_thermal_conductivity_at_300_K_by_Cahill's_model_in_W/(m_K)": 0.77, "lattice_thermal_conductivity_at_300_K_by_Slack's_formula_in_W/(m_K)": null}, "notes_on_the_results": {"notes": ["Sound, from the elastic constants by VASP's optB88-vdW: in a polycrystal 5.88 km/s lengthwise and 2.79 in shear, from a bulk modulus of 13.9 GPa, a shear modulus of 4.5 GPa and a density of 0.57 g/cm³. Its acoustic impedance is 3.4 MRayl.", "The three waves' speeds in km/s are 5.09, 4.47 and 4.47 along a. Over all directions they range from 1.16 to 7.12.", "Debye temperature: 301 K, from a mean speed of 2.75 km/s, which is over the single crystal's directions and weights the slowest waves most.", "Cahill's model gives 0.77 W/(m K) at 300 K for the conductivity that its lattice would have as a glass, which is roughly the least that it could have.", "In optB88-vdW it is a metal, whose electrons carry and scatter heat, so Slack's estimate is left out."]}, "run_times": {"this_calculation": ["The learned potential PET-OMat, finite-difference Hessian to precondition DFT's relaxation, 2 runs (1 atom): 1 s each on 4 vCPUs (AMD EPYC).", "VASP, optB88-vdW relaxation in a fixed cell for the elastic constants, 2 runs (1 atom, 27×27×27 k-mesh, 1 step): 51 to 65 s each on 4 vCPUs (AMD EPYC).", "Together these used 7.9 vCPU-minutes."]}}